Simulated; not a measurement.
{"formula": "C10H10ClCrNO3", "space_group": "P-1", "property": "relaxed structure and formation energy", "method": {"name": "r²SCAN+rVV10", "program": "dft", "known_error": "On molecular and organic crystals with hydrogen in our tests, none with a Hubbard U, it put 14 formation energies 0.1 eV per atom below their measured enthalpies, and made volumes 5% too small, on average. Its competing phases and elements may have used any of our builds. Put on one zero, their energies agreed within 0.13 meV per atom in nine of ten, but about one magnetic run in fifty ended in another state."}, "notes": ["The hull is built from a list of measured and predicted phases of these elements, in the same method. Most of those were relaxed by a learned potential and then loosely by DFT, which in a few left the potential's cell as it was.", "In our tests the cohesive energies of 22 transition metals missed by 0.4 eV per atom on average, and a compound carries its elements' errors in proportion.", "The formation energy leaves out zero-point energy, which matters with so much hydrogen, and in our tests those of compounds rich in N–H bonds lay 0.06 to 0.19 eV per atom below their measured enthalpies.", "The cohesive energy is relative to free atoms, and not to free molecules.", "An organic compound can lie far above the hull and still keep, since its bonds change only over high barriers.", "The groups are judged by their atoms' distances, and leave out bonds to metals.", "A label such as H1 counts that element's sites, in the structure's order.", "Our list of phases has no other structure of this formula, so none was compared.", "In a crystal of molecules, the gap in r²SCAN+rVV10 was typically 35 to 45% narrower than by G₀W₀ in our tests."], "values": {"formation_energy_eV_per_atom": -0.369, "energy_above_hull_meV_per_atom": 261, "cohesive_energy_eV_per_atom": 4.94, "band_gap_eV": 2.47, "gap_is_direct": false, "least_direct_gap_eV": 2.49, "density_g_per_cm3": 1.69, "volume_Å3_per_atom": 10.56, "magnetic_order": "none", "covalent_groups_of_non_metals_per_formula_unit": {"C10H10N": 1}, "dimensions_of_bonding": 0, "is_polar": false, "nearest_neighbours_Å": {"N–H": 1.04, "H–C": 1.08, "N–C": 1.33, "C–C": 1.37, "Cr–O": 1.59, "Cr–Cl": 2.17}, "neighbours": {"N": "1 H at 1.04 Å and 2 C at 1.33 and 1.36 Å (C–N–C 123°)", "H1, H2, H3, H4, H5, H6, H7, H9 and H10": "1 C at 1.08 to 1.09 Å", "H8": "1 N at 1.04 Å, facing 1 O at 1.70 Å (N–H···O 163°)", "Cr": "3 O (2 at 1.59 and 1 at 1.62 Å) and 1 Cl at 2.17 Å [CrO₃Cl tetrahedron]", "C1, C2, C5, C8 and C9": "1 H at 1.08 to 1.09 Å and 2 C at 1.37 to 1.42 Å (C–C–C 119 to 122°)", "C3 and C6": "3 C at 1.38 to 1.49 Å", "C4": "1 N at 1.36 Å and 2 C at 1.40 and 1.42 Å", "C7": "1 H at 1.08 Å, 1 N at 1.33 Å and 1 C at 1.39 Å (N–C–C 120°)", "C10": "3 H at 1.09 Å and 1 C at 1.49 Å", "O1, O2 and O3": "1 Cr at 1.59 to 1.62 Å", "Cl": "1 Cr at 2.17 Å"}, "lowest_mixture_of_other_formulas": [{"formula": "C", "share_of_atoms": 0.356}, {"formula": "Cr(OH)3", "space_group": "R-3", "share_of_atoms": 0.269, "formation_energy_eV_per_atom": -1.597, "structure_is_by_analogy": true}, {"formula": "NH4Cl", "space_group": "P-43m", "share_of_atoms": 0.231, "formation_energy_eV_per_atom": -0.706, "structure_is_from": "the Materials Project"}, {"formula": "CH4", "space_group": "I-43m", "share_of_atoms": 0.144, "formation_energy_eV_per_atom": -0.258, "structure_is_from": "the Materials Project"}], "energy_above_that_mixture_meV_per_atom": 261}, "structure": {"cell": {"a": 6.54, "b": 7.843, "c": 11.403, "alpha": 106.2, "beta": 100.4, "gamma": 93.04}, "sites": [["N", "2i", 0.2055, 0.1421, 0.1578], ["H", "2i", 0.0553, 0.7035, 0.0625], ["H", "2i", 0.0867, 0.1679, 0.541], ["H", "2i", 0.1522, 0.634, 0.369], ["H", "2i", 0.2546, 0.1317, 0.9836], ["H", "2i", 0.271, 0.609, 0.9004], ["H", "2i", 0.2921, 0.076, 0.3774], ["H", "2i", 0.3295, 0.594, 0.6876], ["H", "2i", 0.3335, 0.0702, 0.1683], ["H", "2i", 0.3738, 0.7675, 0.4692], ["H", "2i", 0.3344, 0.5391, 0.4611], ["Cr", "2i", 0.393, 0.1805, 0.7689], ["C", "2i", 0.018, 0.7314, 0.9739], ["C", "2i", 0.0408, 0.1989, 0.4537], ["C", "2i", 0.0822, 0.7177, 0.7691], ["C", "2i", 0.0956, 0.1892, 0.2508], ["C", "2i", 0.1357, 0.6798, 0.8839], ["C", "2i", 0.1366, 0.7075, 0.5624], ["C", "2i", 0.1547, 0.1779, 0.0497], ["C", "2i", 0.1564, 0.1475, 0.3631], ["C", "2i", 0.1954, 0.6671, 0.6728], ["C", "2i", 0.2555, 0.6579, 0.4598], ["O", "2i", 0.1602, 0.2257, 0.7758], ["O", "2i", 0.4122, 0.0832, 0.6297], ["O", "2i", 0.4732, 0.0622, 0.8605], ["Cl", "2i", 0.4039, 0.5692, 0.1668]], "relaxed_in": "r²SCAN+rVV10", "before_relaxation": {"source": "a measured one from the Crystallography Open Database", "space_group": "P-1", "cell": {"a": 6.748, "b": 7.957, "c": 11.611, "alpha": 104.89, "beta": 100.34, "gamma": 92.11}, "sites": [["N", "2i", 0.2079, 0.1443, 0.158], ["H", "2i", 0.0457, 0.7071, 0.0476], ["H", "2i", 0.0812, 0.1712, 0.5207], ["H", "2i", 0.172, 0.612, 0.3834], ["H", "2i", 0.2368, 0.146, 0.9934], ["H", "2i", 0.243, 0.6267, 0.9031], ["H", "2i", 0.2744, 0.0928, 0.3753], ["H", "2i", 0.3065, 0.6175, 0.6941], ["H", "2i", 0.3142, 0.0901, 0.1707], ["H", "2i", 0.3175, 0.7444, 0.4704], ["H", "2i", 0.328, 0.5725, 0.4774], ["Cr", "2i", 0.3979, 0.1831, 0.77], ["C", "2i", 0.0115, 0.7328, 0.9732], ["C", "2i", 0.0429, 0.1978, 0.4468], ["C", "2i", 0.0759, 0.7219, 0.7733], ["C", "2i", 0.099, 0.1896, 0.2486], ["C", "2i", 0.1283, 0.6845, 0.8867], ["C", "2i", 0.1338, 0.7134, 0.5721], ["C", "2i", 0.1576, 0.1799, 0.0518], ["C", "2i", 0.1587, 0.1501, 0.3604], ["C", "2i", 0.1907, 0.6751, 0.6806], ["C", "2i", 0.2534, 0.6658, 0.4726], ["O", "2i", 0.1705, 0.2304, 0.7761], ["O", "2i", 0.4201, 0.0901, 0.6342], ["O", "2i", 0.4773, 0.0657, 0.8614], ["Cl", "2i", 0.4074, 0.5727, 0.1707]]}}, "measured": ["The calculation began from the structure of COD 2005016 (Acta Crystallographica C, 1996, doi:10.1107/S0108270196000637)."], "notes_on_the_results": {"notes": ["DFT reaches this structure both by itself and after a learned potential has taken the relaxation's first steps. No distortion of lower symmetry was looked for, except any that an order of spins or orbitals brings, so the crystal may be unstable against one.", "Its volume ends 7% smaller than in the measured structure from which it began. The calculation leaves out thermal and zero-point expansion.", "The strongest bonds, judged by their lengths, form separate C₁₀H₁₀N and CrClO₃ groups, and the shortest contact between those is H–O at 1.70 Å. Between atoms other than H it is N–O at 2.71 Å.", "The formation energy is relative to N₂ molecules, H₂ molecules, antiferromagnetic bcc Cr, graphite, O₂ molecules and Cl₂ molecules.", "No moments survive from a start with parallel spins.", "The band gap is indirect, from the zone-boundary point k = (0, 0.5, 0) to Γ. The least direct gap lies at the zone-boundary point k = (0, 0, 0.5). Here k is in the reciprocal axes of the conventional cell."]}, "run_times": {"relaxation_and_ground_state": ["The learned potential PET-OMat, first guess at the structure, which DFT may not use (52 atoms): 17 s on 4 vCPUs (Intel Xeon).", "r²SCAN+rVV10 single point, 2 runs (52 atoms, spin-polarised): 13 s (18 k-points) and 14 s (20 k-points) on 16 vCPUs (AMD EPYC).", "r²SCAN+rVV10 relaxation, 5 runs (52 atoms): from 10 s (12 k-points, 3 steps) to 65 s (18 k-points, 17 steps) on 16 vCPUs, summing to 2.5 min.", "r²SCAN+rVV10 single point with band energies, 2 runs (52 atoms, 24 k-points): 14 s (bands at 52 k-points) and 29 s (bands at 109 k-points) on 16 vCPUs.", "Together these used 59 vCPU-minutes."]}}